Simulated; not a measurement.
{"formula": "RbCuPuTe3", "space_group": "Cmcm", "property": "orbital make-up of the electronic states", "method": {"name": "r²SCAN+rVV10, with Löwdin's projections of the states", "program": "our DFT code", "known_error": "In our tests on 61 crystals, our DFT code and VASP agreed within 0.05 eV on a centre and 1 point on a share nine times in ten, but another choice of orbitals often changes a share by 10 to 60% of itself, and typically moves a centre by 0.1 eV, or by 0.3 for an early metal's d and 0.7 for a metal's p."}, "notes": ["Our DFT code projects the states on free atoms' orbitals, made orthogonal by Löwdin's method, and our own script averages over energy, so counts and shares are approximate.", "A shell's centre is the mean energy of the middle 80% of its filled states, over all its element's atoms, and its marks are the means around their 10% and 90% points. Its count includes its share of the bonds, so a formally empty shell has one too.", "Energies are from the valence-band top, and states are counted down to −12 eV, or −17 for Rb 4p, Pu 6d, Te 5s and Te 5p. A shell may have gaps between its marks, so its centre is a mean and needn't be a level. Weight in a distant band can pull a mark far out, and the centre too.", "In reality the 5f states of Pu are much changed by spin–orbit coupling and by correlation, which are left out, so their figures are only a rough guide.", "The shares of the highest filled and the lowest empty state are means over any states that are degenerate with them. Those within 0.3 eV can differ, since a flatter band nearby can outweigh that state.", "The rest of the states lies in shells that aren't named, such as most elements' outer s, or in no orbital, as between the atoms. Most metals' empty p shells aren't projected on, so their neighbours' counts and shares take in part of that weight.", "The d shell of Pu is wide enough to take in part of the neighbours' states, so its weight in the filled states can be too high.", "These states are calculated without spin–orbit coupling, which would split Rb 4p and Te 5p, and could mix or swap the make-up of the band edges.", "The remaining notes are on the crystal's structure and ground state.", "A partly filled 5f shell has several states in r²SCAN, and a calculation can end in one that is up to 0.1 eV per atom above the lowest, with another gap and another ranking of the magnetic orders.", "The ground state's band edges weren't searched for again with spin–orbit coupling, so its gap with that may be too wide. The ground state's two gaps alone don't show whether spin–orbit coupling has inverted the bands.", "r²SCAN+rVV10 can choose the wrong magnetic order, or give one to a crystal that really has none."], "caution": "The crystal's structure or ground state is in some doubt; see the notes after the results.", "structure": {"cell": {"a": 4.383, "b": 15.784, "c": 11.393}, "sites": [["Rb", "4c", 0, 0.2549, 0.25], ["Cu", "4c", 0, 0.5338, 0.25], ["Pu", "4a", 0, 0, 0], ["Te", "4c", 0, 0.9369, 0.25], ["Te", "8f", 0, 0.3729, 0.5619]], "relaxed_in": "r²SCAN+rVV10", "starting_structure": "a calculated one from the Open Quantum Materials Database"}, "values": {"filled_shells": {"Rb 4p": {"electrons_per_atom": 6.0, "centre_eV": -11.17, "lower_mark_eV": -11.4, "upper_mark_eV": -10.6}, "Cu 3d": {"electrons_per_atom": 9.8, "centre_eV": -2.14, "lower_mark_eV": -3.0, "upper_mark_eV": -0.9}, "Pu 6d": {"electrons_per_atom": 2.5, "centre_eV": null, "lower_mark_eV": null, "upper_mark_eV": -0.9}, "Pu 5f": {"electrons_per_atom": 5.2, "centre_eV": -1.32, "lower_mark_eV": -2.1, "upper_mark_eV": -0.4}, "Te 5s": {"electrons_per_atom": 1.7, "centre_eV": -10.48, "lower_mark_eV": -11.3, "upper_mark_eV": -8.6}, "Te 5p": {"electrons_per_atom": 4.5, "centre_eV": -2.04, "lower_mark_eV": -3.6, "upper_mark_eV": -0.5}}, "shares_within_0.3_eV_of_the_valence_band_top_percent": {"Pu 5f": 43, "Te 5p": 40, "Cu 3d": 13, "Pu 6d": 3, "the rest": 2}, "shares_within_0.3_eV_of_the_conduction_band_bottom_percent": {"Pu 5f": 79, "Te 5p": 14, "Cu 3d": 3, "Pu 6d": 2, "the rest": 1}, "shares_of_the_highest_filled_state_percent": {"Te 5p": 62, "Cu 3d": 20, "Pu 5f": 17, "the rest": 1}, "shares_of_the_lowest_empty_state_percent": {"Pu 5f": 97, "Te 5p": 3}}, "ground_state": {"method": "r²SCAN+rVV10", "program": "our DFT code", "energy_above_hull_meV_per_atom": 0, "magnetic_order": "antiferromagnetic"}, "notes_on_the_results": {"notes": ["Part of Pu 6d lies far down, among the s bands, which pull its lower mark down to −10.6 eV, and can pull its centre too, which comes out at −3.56 eV, so neither is given as a value.", "The highest energy at which Rb 4p holds most of the states is −10.91 eV, with no empty range between that and the next filled states.", "The remaining notes are on the crystal's structure and ground state.", "The ground state's moments on plutonium are the spins alone, without the orbital moments that spin–orbit coupling brings. The real moments on plutonium, and their order, may be quite different, or they may vanish.", "In r²SCAN+rVV10, a gap as narrow as this crystal's is often half the real one, or less."]}, "run_times": {"this_property": ["Our DFT code, r²SCAN+rVV10 single point with density of states (24 atoms, 63 k-points, 260-point k-mesh for the density of states, spin-polarised): 24 min on 32 vCPUs (Intel Xeon)."]}}